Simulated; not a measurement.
{"formula": "ScPt4In3", "space_group": "I4/mmm", "property": "electric field gradients and quadrupole couplings", "method": {"name": "r²SCAN", "program": "dft", "known_error": "These runs use's own PAW data, which differ from the ground state's."}, "notes": ["The gradients are for atoms at rest. Vzz is the tensor's principal value of largest size. A coupling is the size of eQVzz/h, for the isotope's tabulated quadrupole moment Q (Stone, IAEA, INDC(NDS)-0833, 2021). A site's number counts its element's sites in the structure's order.", "Spin–orbit coupling is left out, which can move the gradients at and beside Pt and In. In our tests it moved some heavy elements' by next to nothing, and Bi's in Bi₂Se₃ by over half.", "At Sc, In1 and In2, a coarser mesh of k-points may change the gradient by up to a quarter, or by 0.04 × 10²¹ V/m² where it is small.", "We haven't compared a gradient at Pt with measurement, so the known error doesn't cover it."], "caution": "Some of these results are doubtful; see the notes after them.", "values": {"sites": {"Sc": {"Vzz_1e21_V_per_m2": 0.08, "asymmetry": 0.0, "isotope": "45Sc", "quadrupole_coupling_size_MHz": 0.445, "highest_NQR_line_MHz": 0.095}, "Pt": {"Vzz_1e21_V_per_m2": 0.84, "asymmetry": 0.37, "Vzz_axis": "at right angles to c"}, "In1": {"Vzz_1e21_V_per_m2": 5.21, "asymmetry": 0.0, "isotope": "115In", "quadrupole_coupling_size_MHz": 97.3, "highest_NQR_line_MHz": 16.2}, "In2": {"Vzz_1e21_V_per_m2": -2.44, "asymmetry": 0.0, "isotope": "115In", "quadrupole_coupling_size_MHz": 45.6, "highest_NQR_line_MHz": 7.6}}}, "structure": {"cell": {"a": 4.558, "c": 13.568}, "sites": [["Sc", "2a", 0, 0, 0], ["Pt", "8g", 0, 0.5, 0.1237], ["In", "2b", 0, 0, 0.5], ["In", "4e", 0, 0, 0.2499]], "relaxed_in": "r²SCAN", "starting_structure": "a calculated one from the Alexandria database"}, "ground_state": {"method": "r²SCAN", "program": "dft", "energy_above_hull_meV_per_atom": 101, "magnetic_order": "none"}, "notes_on_the_results": {"notes": ["At Pt, a coarser mesh of k-points changes the gradient by 18%.", "By Löwdin's projections in the DFT code, Pt's d orbitals hold 9.14 electrons, and dxy + dx²−y² − (dxz + dyz)/2 − dz² is 0.00, with z along the axis of Vzz. These counts move charge from anions to cations, so they compare only between sites with like neighbours, and to about 0.03 electron. A positive imbalance makes Vzz more positive, but uneven p orbitals, which aren't counted, often outweigh it.", "The gradient at Pt is what is left of large parts that cancel."]}, "run_times": {"this_property": ["r²SCAN single point with electric field gradients (8 atoms, 3,087 k-points): 2.8 min on 4 vCPUs (Intel Xeon).", "r²SCAN single point with electric field gradients on a coarser k-mesh as a check (8 atoms, 1,600 k-points): 60 s on 4 vCPUs (Intel Xeon).", "r²SCAN single point (8 atoms, 800 k-points): 11 s on 4 vCPUs (AMD EPYC).", "Together these used 16 vCPU-minutes."]}}